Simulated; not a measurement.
{"what": "the Si 2p and N 1s XPS lines at a defect", "defect": "a vacancy of N", "place": "4.2 Å into the amorphous Si₃N₄ from interface 2, Si(111) under Si₃N₄", "stack": "Si₃N₄ on Si(111)", "series": ["XPS lines: the N vacancy in a stack of Si₃N₄ on Si(111), by its depth at interface 2, Si(111) under Si₃N₄"], "model": "The clean cell has 280 atoms and is 11.5 × 13.3 Å in the plane. It repeats 15 Å of Si and 12 Å of amorphous Si₃N₄, with no vacuum. In the plane the Si has r²SCAN's lattice constant (a = 5.444 Å). The film is one small network of about 2.8 g/cm³, which stands in for the glass. 15% of its atoms are H, which its band edges and permittivity leave out. The channel's atoms with one, two and three bonds to N number 11, 0 and 0 at interface 1, and 11, 0 and 0 at interface 2. The cell has one twofold N atom and one fourfold N atom. The cell is one of 48 networks that were annealed by switching bonds under a model of springs, with 25 H atoms on chosen sorts of site. The learned potential PET-MAD relaxed the lowest, and r²SCAN chose among eight for a low energy, a clean gap, a small field in the channel and a usual density. The cell was aged until 47 anneals and pushes with PET-MAD proposed nothing that r²SCAN put 0.01 eV lower. r²SCAN then relaxed its atoms and its period. A real interface has many local structures, and this is only one.", "method": "XPS binding energies by ΔSCF in VASP 6.6.1, with plane waves to 420 eV and PAW potentials, in the screened hybrid HSE06, the meta-GGA r²SCAN and the GGA PBEsol, each self-consistent. A binding energy is the total energy with one core electron taken from one atom, less the ground state's, with the atoms held. The valence electrons relax about the hole. The hole is spherical and has no spin, and the other core electrons are frozen, so there are no multiplets, spin–orbit splittings, satellites or widths. The structures were relaxed beforehand in our DFT code's HSE06. The runs have the one k-point (¼, ¼, ¼). The electron leaves the cell, and the hole's periodic images are removed by this study's own solution of Komsa and Pasquarello's model, with the layers' calculated optical permittivities. That leaves a lone hole at its nearest interface, with the thick layer on each side going on for ever, and with any layer of under 8.5 Å between them as it is. No layer has free carriers. The defect has the lowest form that a search found near its site, from starts that were built by rule or proposed by learned potentials. It's named as it was built, and its bonds show what it became. Only a few of the added and near atoms have a hole. Most near ones were picked for a bond to an added atom or for the largest change of their potential in our DFT code, so they aren't typical. Each charge has the spin that a search for lower electronic states found in our DFT code, and keeps it with the hole. Of the charges that stayed at the defect, those given are up to three that HSE06 has lowest as the Fermi level crosses the gap of Si, with the one at its top, and the neutral one of a bare O vacancy. None under −4 was tried, and those over +4 only for some impurities and added protons. The defect's own images are removed by that model too, with static permittivities, and its cell is lined up with the clean stack at the far atoms. The PAW files are H, N and Si_GW. VASP's warning from BRMIX comes once, as a charged cell's run starts from neutral atoms' densities, and is harmless there. Where mixing didn't settle, a run went on by direct minimisation, and any error from FEXCP is that first try's.", "known_errors": "Against measurements, this study's HSE06 values (r²SCAN's at metals) were off on average by 0.32 eV (28.4%) in 55 shifts of atoms at interfaces or defects (with the right sign in 50 of the 51 of 0.3 eV or more), 0.33 eV (12.1%) in 16 shifts between layers (with the right sign in 16 of the 16 of 0.3 eV or more) and 0.42 eV (42% of a typical shift of 1 eV) in 38 lines counted from another element's or from a metal's Fermi level. Our marks are 25% with nine right signs in ten for each of the first two groups, and 0.5 eV for the third. By those, the first misses. Without GeO₂'s values, whose miss led us to change Ge's PAW file, the first group was 0.29 eV (26.6%) off, and the first misses. 49 more measured values have no calculated one. A measured peak's assignment to a bonding is itself often inferred, and some were measured on another shell, as Ga's and Ge's 3d. Of the shifts in the first two groups, Si's 36 were 0.20 eV (10.8%) off. As a test of the frozen core, HSE06's shifts between gas molecules were set against all-electron ΔSCF in PySCF: Si 2p was, on average over 5 shifts, 0.26 eV (12%) too large; N 1s was, on average over 5 shifts, 0.07 eV (2%) off. In r²SCAN, a cell of twice the area moved six shifts in three clean stacks by up to 0.04 eV (4% of a shift of 1 eV), and a 4 × 4 mesh of k-points by up to 0.01. A shift between two layers includes this model's interface dipole. Its error can only be judged from the band offsets, which have the functional's own error too. In our DFT code's HSE06 its barrier for holes from Si into amorphous Si₃N₄, as a mean over its interfaces, is 0.50 eV (26%) under the median of 5 laboratories' measurements. Over this study's defects the size checks average 0.02, 0.03 and 0.07 eV at charges 0, ±1 and ±2 (about 9, 3 and 6% of the initial-state changes), though far-reaching forms have none. At ±3 and ±4, where few have one, the correction for the defect's images averages 0.4 eV (25%). No higher charge has one, so those are the least sure. ", "notes": ["With the defect in charge +1, Si204 lies 1.8 Å from its own site in the clean stack.", "With the defect in charge 0, Si204 lies 1.9 Å from its own site in the clean stack.", "An unpaired electron splits the lines of the atoms that it lies on, and the values are of the mean.", "No value is given where it wasn't run, as r²SCAN's hole had drawn electrons into an empty level. That is so in HSE06 for Si204 in charge +1 and Si204 in charge 0.", "No value is given where the hole pulls an empty level under the filled ones, and draws electrons into it, which sudden photoemission need not do. That is so in r²SCAN and PBEsol for Si204 in charge +1 and Si204 in charge 0."], "conventions": "A shift is positive where the binding energy is higher, and counts from a layer's mean line in the clean stack: Si 2p from that of the Si and N 1s from that of the amorphous Si₃N₄. A mean line is that of the layer's regular inner atoms, with their mean initial state and the mean screening of up to three of them. A shift's initial-state part is that of the core's Kohn–Sham level in the ground state, and its final-state part is the rest, which comes from how the hole is screened. Each binding energy is calculated as a difference from the same line in a gas, and put on an absolute scale by the measured Si 2p at 107.3 eV in SiH₄ (as given in Ozaki, arXiv:1607.05544, 2016) and N 1s at 405.56 eV in NH₃ (as given in Huang, J. Chem. Theory Comput., 20, 7990, 2024). A shift uses no measured value. The valence edge of Si is its bulk's, at the layer's middle in the clean stack, in each functional's own bands, and a crystal's includes spin–orbit coupling. Its distance from this cell's last filled level is our DFT code's, with r²SCAN's for PBEsol. A measurement from the Fermi level is higher by that level's height over the edge. An IAO charge is an atom's charge in our DFT code's intrinsic atomic orbitals, in HSE06, without the hole. Atoms keep their numbers in the clean stack. A depth counts from the plane that divides two layers, which an interface's own atoms can lie on either side of. Both interfaces are Si(111) under Si₃N₄. Added atoms follow the last. A change is an atom's binding energy with the defect, less its own in the clean stack. Places in Å count from the defect's centre, with z across the layers. A size check is what a cell of twice the area, relaxed again, would add to a line's initial-state part, going by the potential at that atom in our DFT code's HSE06. The values don't include it.", "mean_lines_of_the_clean_stack": [{"line": "Si 2p", "layer": "Si", "inner_atoms": 72, "of_which_a_hole_counts_in_the_mean": 1, "shift_eV": "the zero", "Si 2p binding energy from the valence edge of Si, eV": {"HSE06": 99.15, "r²SCAN": 99.3, "PBEsol": 99.62}, "standard_deviation_of_their_initial_state_shifts_in_PBEsol_eV": 0.1, "slope_of_the_layer's_initial_state_shifts_along_z_in_PBEsol_eV_per_nm": -0.07, "part of the line that is screening by the other layers, in the continuum model, eV": 0.02}, {"line": "Si 2p", "layer": "amorphous Si₃N₄", "inner_atoms": 27, "of_which_a_hole_counts_in_the_mean": 3, "shift_eV": {"HSE06": 2.56, "r²SCAN": 2.65, "PBEsol": 2.35}, "Si 2p binding energy from the valence edge of Si, eV": {"HSE06": 101.71, "r²SCAN": 101.95, "PBEsol": 101.97}, "standard_deviation_of_their_initial_state_shifts_in_PBEsol_eV": 0.29, "slope_of_the_layer's_initial_state_shifts_along_z_in_PBEsol_eV_per_nm": -0.1, "part of the line that is screening by the other layers, in the continuum model, eV": -0.08}, {"line": "N 1s", "layer": "amorphous Si₃N₄", "inner_atoms": 39, "of_which_a_hole_counts_in_the_mean": 3, "shift_eV": "the zero", "N 1s binding energy from the valence edge of Si, eV": {"HSE06": 397.21, "r²SCAN": 397.45, "PBEsol": 397.74}, "standard_deviation_of_their_initial_state_shifts_in_PBEsol_eV": 0.43, "slope_of_the_layer's_initial_state_shifts_along_z_in_PBEsol_eV_per_nm": -0.1, "part of the line that is screening by the other layers, in the continuum model, eV": -0.09}], "the_same_atoms_in_the_clean_stack": [{"atom": "Si204", "place": "5.7 Å into the amorphous Si₃N₄ from interface 1", "bonds_angstrom": {"N258": 1.625, "N243": 1.706, "N245": 1.732, "N133": 1.875}, "iao_charge": 1.52, "Si 2p shift, eV": {"HSE06": 2.95, "r²SCAN": 3.03, "PBEsol": 2.69}, "parts_of_PBEsol's_shift_eV": {"initial_state": 1.34, "final_state": 1.35}}, {"atom": "N241", "place": "2.7 Å into the amorphous Si₃N₄ from interface 1", "bonds_angstrom": {"Si215": 1.634, "Si175": 1.637}, "bond_angles_degrees": [144], "iao_charge": -1.18, "N 1s shift, eV": {"HSE06": -2.31, "r²SCAN": -2.24, "PBEsol": -2.16}, "parts_of_PBEsol's_shift_eV": {"initial_state": -1.8, "final_state": -0.36}}, {"atom": "N133", "place": "5.2 Å into the amorphous Si₃N₄ from interface 1", "bonds_angstrom": {"H134": 1.024, "Si123": 1.818, "Si204": 1.875, "Si207": 1.883}, "iao_charge": -0.91, "N 1s shift, eV": {"HSE06": 2.08, "r²SCAN": 2.07, "PBEsol": 1.91}, "parts_of_PBEsol's_shift_eV": {"initial_state": 1.81, "final_state": 0.1}}], "with_the_defect": [{"charge": "+1", "net_spin_moment_mu_B": 0, "Fermi levels at which our DFT code's HSE06 has it lowest of the charges that stayed at the defect, in eV over the valence edge of Si where that layer comes nearest, in a gap of 1.13 eV": [0.0, 0.75], "place": "4.2 Å into the amorphous Si₃N₄ from interface 2", "new_bonds_angstrom": {"Si180–Si192": 2.46, "Si204–N241": 1.72}, "broken_bonds_angstrom": {"N133–Si204": 3.05}, "atoms_with_a_hole": [{"atom": "Si204", "which": "3.4 Å from the defect's centre", "place": "4.1 Å into the amorphous Si₃N₄ from interface 1", "bonds_angstrom": {"N258": 1.656, "N243": 1.673, "N241": 1.717}, "bond_angles_degrees": [111, 117, 131], "iao_charge": 1.55, "size_check_eV": 0.0}, {"atom": "N241", "which": "5.0 Å from the defect's centre", "place": "2.9 Å into the amorphous Si₃N₄ from interface 1", "bonds_angstrom": {"Si204": 1.717, "Si215": 1.814, "Si175": 1.839}, "bond_angles_degrees": [112, 119, 126], "iao_charge": -1.07, "N 1s shift, eV": {"HSE06": 1.39, "r²SCAN": 1.34, "PBEsol": 1.16}, "parts_of_PBEsol's_shift_eV": {"initial_state": 1.57, "final_state": -0.41}, "change_eV": {"HSE06": 3.71, "r²SCAN": 3.58, "PBEsol": 3.32}, "parts_of_PBEsol's_change_eV": {"initial_state": 3.37, "final_state": -0.05}, "size_check_eV": 0.08}, {"atom": "N133", "which": "3.2 Å from the defect's centre", "place": "5.0 Å into the amorphous Si₃N₄ from interface 1", "bonds_angstrom": {"H134": 1.012, "Si123": 1.684, "Si207": 1.717}, "bond_angles_degrees": [114, 116, 126], "iao_charge": -1.02, "N 1s shift, eV": {"HSE06": 0.51, "r²SCAN": 0.52, "PBEsol": 0.41}, "parts_of_PBEsol's_shift_eV": {"initial_state": 0.17, "final_state": 0.24}, "change_eV": {"HSE06": -1.57, "r²SCAN": -1.55, "PBEsol": -1.5}, "parts_of_PBEsol's_change_eV": {"initial_state": -1.64, "final_state": 0.14}, "size_check_eV": 0.01}], "near_atoms_angstrom": {"Si180": [-0.01, 1.23, 0.5], "Si192": [-0.09, -1.08, 1.34], "N279": [0.52, 2.17, -0.94], "N258": [0.08, -1.82, -1.79], "N278": [1.51, -1.71, 1.17], "N268": [-1.52, 1.97, 0.93], "N277": [-1.36, -2.26, 0.77], "H134": [2.47, 0.32, -1.42], "N236": [0.71, 2.05, 1.93], "Si207": [0.8, 1.55, -2.51], "Si202": [-1.02, -2.85, -0.84], "N133": [2.09, 0.43, -2.35], "N253": [0.22, -0.93, 3.11], "N243": [-0.52, 0.58, -3.19], "N274": [3.07, 1.23, 0.6], "Si204": [-0.42, -1.09, -3.19], "N247": [-2.84, -0.23, -2.05], "N241": [-0.79, -2.24, -4.4]}, "PBEsol's initial-state changes of the near atoms' lines, with no hole, eV": {"Si180 2p": 0.4, "Si192 2p": 0.11, "N279 1s": 0.33, "N258 1s": 0.86, "N278 1s": 0.49, "N268 1s": 0.23, "N277 1s": 0.38, "N236 1s": 0.07, "Si207 2p": 0.0, "Si202 2p": 0.48, "N133 1s": -1.64, "N253 1s": 0.03, "N243 1s": 0.85, "N274 1s": -0.01, "Si204 2p": 1.24, "N247 1s": 0.6}}, {"charge": "0", "net_spin_moment_mu_B": 1, "hirshfeld_spins_in_dft's_HSE06": {"Si204": 0.49}, "Fermi levels at which our DFT code's HSE06 has it lowest of the charges that stayed at the defect, in eV over the valence edge of Si where that layer comes nearest, in a gap of 1.13 eV": [0.75, 1.13], "place": "4.2 Å into the amorphous Si₃N₄ from interface 2", "new_bonds_angstrom": {"Si180–Si192": 2.46, "Si204–N241": 1.8}, "broken_bonds_angstrom": {"N133–Si204": 2.86}, "atoms_with_a_hole": [{"atom": "Si204", "which": "3.5 Å from the defect's centre", "place": "4.0 Å into the amorphous Si₃N₄ from interface 1", "bonds_angstrom": {"N258": 1.718, "N243": 1.733, "N241": 1.798}, "bond_angles_degrees": [106, 110, 128], "iao_charge": 1.11, "size_check_eV": 0.0}, {"atom": "N241", "which": "5.1 Å from the defect's centre", "place": "2.9 Å into the amorphous Si₃N₄ from interface 1", "bonds_angstrom": {"Si215": 1.761, "Si175": 1.792, "Si204": 1.798}, "bond_angles_degrees": [98, 124, 137], "iao_charge": -1.07, "N 1s shift, eV": {"HSE06": 0.15, "r²SCAN": 0.15, "PBEsol": 0.11}, "parts_of_PBEsol's_shift_eV": {"initial_state": 0.51, "final_state": -0.4}, "change_eV": {"HSE06": 2.47, "r²SCAN": 2.39, "PBEsol": 2.27}, "parts_of_PBEsol's_change_eV": {"initial_state": 2.32, "final_state": -0.05}, "size_check_eV": 0.05}, {"atom": "N133", "which": "3.2 Å from the defect's centre", "place": "5.0 Å into the amorphous Si₃N₄ from interface 1", "bonds_angstrom": {"H134": 1.011, "Si123": 1.685, "Si207": 1.727}, "bond_angles_degrees": [115, 117, 126], "iao_charge": -1.02, "N 1s shift, eV": {"HSE06": 0.04, "r²SCAN": 0.07, "PBEsol": 0.01}, "parts_of_PBEsol's_shift_eV": {"initial_state": -0.17, "final_state": 0.18}, "change_eV": {"HSE06": -2.04, "r²SCAN": -2.0, "PBEsol": -1.89}, "parts_of_PBEsol's_change_eV": {"initial_state": -1.98, "final_state": 0.09}, "size_check_eV": 0.01}], "near_atoms_angstrom": {"Si180": [0.0, 1.23, 0.49], "Si192": [-0.1, -1.09, 1.32], "N279": [0.53, 2.17, -0.95], "N278": [1.5, -1.72, 1.16], "N258": [0.06, -1.83, -1.82], "N268": [-1.52, 1.96, 0.92], "N277": [-1.36, -2.26, 0.75], "H134": [2.48, 0.33, -1.41], "N236": [0.7, 2.05, 1.93], "Si207": [0.79, 1.54, -2.53], "Si202": [-1.03, -2.83, -0.89], "N133": [2.12, 0.45, -2.35], "N253": [0.21, -0.93, 3.1], "N243": [-0.5, 0.58, -3.18], "N274": [3.07, 1.24, 0.6], "N247": [-2.87, -0.22, -2.02], "Si204": [-0.07, -1.09, -3.37], "N241": [-0.84, -2.31, -4.44]}, "PBEsol's initial-state changes of the near atoms' lines, with no hole, eV": {"Si180 2p": 0.13, "Si192 2p": -0.15, "N279 1s": 0.0, "N278 1s": 0.23, "N258 1s": -0.06, "N268 1s": -0.02, "N277 1s": 0.04, "N236 1s": -0.18, "Si207 2p": -0.49, "Si202 2p": -0.1, "N133 1s": -1.98, "N253 1s": -0.19, "N243 1s": -0.06, "N274 1s": -0.24, "N247 1s": -0.06, "Si204 2p": -0.53}}], "agreement_of_the_functionals_on_the_changes": {"margin": 0.1, "all methods": {"on_each_atom's_sign": {"agree": 4, "disagree": 0}, "on_each_pair's_order": {"agree": 6, "disagree": 0}}, "r²SCAN against HSE06": {"on_each_atom's_sign": {"agree": 4, "disagree": 0}, "on_each_pair's_order": {"agree": 6, "disagree": 0}, "mean_difference": -0.0375, "mean_absolute_difference_as_percent_of_the_mean_size": 2.8, "mean_absolute_difference_in_changes_between_atoms_as_percent_of_their_mean_size": 2.9}, "PBEsol against HSE06": {"on_each_atom's_sign": {"agree": 4, "disagree": 0}, "on_each_pair's_order": {"agree": 6, "disagree": 0}, "mean_difference": -0.0925, "mean_absolute_difference_as_percent_of_the_mean_size": 8.3, "mean_absolute_difference_in_changes_between_atoms_as_percent_of_their_mean_size": 8.9}}, "median minutes for one hole on 32 CPUs, with each functional starting from the last one's orbitals": {"PBEsol": 4.0, "r²SCAN": 5.4, "HSE06": 21.7}, "run_times": ["single points of the ground state in VASP, in PBEsol, then r²SCAN, then HSE06, 3 runs (279 to 280 atoms): 1,507 to 4,923 s each on 32 vCPUs (AMD EPYC, Intel Xeon).", "single points with a core hole in VASP, in PBEsol, then r²SCAN, then HSE06, 13 runs (279 to 280 atoms): 1,233 to 3,635 s each on 32 vCPUs (AMD EPYC, Intel Xeon).", "single points with a core hole in VASP, in PBEsol, then r²SCAN, 2 runs (279 atoms): 1,348 to 1,647 s each on 32 vCPUs (AMD EPYC, Intel Xeon)."]}